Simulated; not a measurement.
{"formula": "Cu3Se4", "space_group": "C2/m", "property": "Bader charges", "method": {"name": "r²SCAN, with Bader's analysis of the density", "program": "our DFT code", "known_error": "In our tests on over 100 crystals, our DFT code's and VASP's mean charges of an element differed by 0.01 e in the median, and by about 0.3 e at most, in perchlorates, where our DFT code's match a calculation with all the electrons."}, "notes": ["Sites are numbered by element in the order of the structure's list, and are given only where an element's atoms differ by 0.05 e or more.", "A Bader charge is not an oxidation state: in a salt it's usually smaller, and in an alloy it also counts how the atoms share the space.", "Our own script averages the atoms' charges, and gives any maximum of the density on a bond between two like atoms of a non-metal or metalloid to those atoms.", "Electrons between the atoms, as in an electride, count as an atom's unless the density has a maximum there."], "values": {"mean_charges_e": {"Cu": 0.53, "Se": -0.4}, "charges_of_unlike_sites_e": {"Se1": -0.22, "Se2": -0.58}, "mean_basin_volumes_Å3": {"Cu": 12.6, "Se": 23.2}}, "structure": {"cell": {"a": 12.784, "b": 3.614, "c": 6.138, "beta": 113.06}, "sites": [["Cu", "2a", 0, 0, 0], ["Cu", "4i", 0.3004, 0, 0.3361], ["Se", "4i", 0.077, 0, 0.6892], ["Se", "4i", 0.345, 0, 0.7734]], "relaxed_in": "r²SCAN", "starting_structure": "a calculated one from the Alexandria database"}, "ground_state": {"method": "r²SCAN", "program": "our DFT code", "energy_above_hull_meV_per_atom": 78, "magnetic_order": "none"}, "run_times": {"this_property": ["Our DFT code, r²SCAN single point with Bader charges (7 atoms, 648 k-points): 40 s on 4 vCPUs (AMD EPYC)."]}}